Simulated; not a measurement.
{"formula": "MgMn2O4", "space_group": "P2_1", "property": "band gap", "method": {"name": "HSE06, without phonons or spin–orbit coupling", "program": "dft", "known_error": "In our tests on 44 magnetic insulators of 3d metals, HSE06 missed the measured gap, mostly an edge of absorption, by 0.7 eV on average, and was usually too wide."}, "notes": ["Whether the gap is direct is judged in the zone of the magnetic cell, which is twice as large as the crystal's primitive cell and folds its bands.", "Excitations within a partly filled d shell can absorb light far below this gap.", "The remaining notes are on the crystal's structure and ground state.", "r²SCAN+U can choose the wrong magnetic order, or give one to a crystal that really has none."], "values": {"band_gap_eV": 2.76, "gap_type": "indirect", "least_direct_gap_eV": 2.82, "sizes_of_the_largest_moments_within_atomic_spheres_μB": {"Mn": 3.34}}, "structure": {"cell": {"a": 3.041, "b": 9.287, "c": 5.068, "beta": 102.85}, "sites": [["Mg", "2a", 0.0197, 0, 0.1953], ["Mn", "2a", 0.2666, 0.155, 0.7317], ["Mn", "2a", 0.452, 0.7973, 0.722], ["O", "2a", 0.0115, 0.2159, 0.0234], ["O", "2a", 0.0838, 0.3373, 0.5509], ["O", "2a", 0.4267, 0.608, 0.5539], ["O", "2a", 0.4304, 0.9744, 0.9183]], "relaxed_in": "r²SCAN+U (U = 1.7 eV on Mn)", "starting_structure": "a calculated one from the Alexandria database"}, "ground_state": {"method": "r²SCAN+U", "program": "dft", "energy_above_hull_meV_per_atom": 39, "band_gap_eV": 1.37, "magnetic_order": "antiferromagnetic"}, "notes_on_the_results": {"notes": ["The remaining notes are on the crystal's structure and ground state.", "The crystal lies 39 meV per atom above another structure of this formula, a measured one (COD 1528844) in space group I4_1/amd."]}, "run_times": {"this_property": ["HSE06 single point with band energies (28 atoms, 32 k-points, bands at 3 k-points, spin-polarised): 2.4 min on 16 vCPUs (Intel Xeon)."]}}